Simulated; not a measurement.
{"formula": "Ba2PdCu3Sb4", "space_group": "P-4m2", "property": "electric field gradients and quadrupole couplings", "method": {"name": "r²SCAN", "program": "our DFT code", "known_error": "In our tests on 74 crystals, 83 quadrupole couplings of various elements lay typically 10% from the measured ones, and within 25% four times in five, though small ones can be far off."}, "notes": ["The gradients are for atoms at rest. Vzz is the tensor's principal value of largest size. A coupling is the size of eQVzz/h, for the isotope's tabulated quadrupole moment Q (Stone, IAEA, INDC(NDS)-0833, 2021). A site's number counts its element's sites in the structure's order.", "Spin–orbit coupling is left out, which can move the gradients at and beside Sb. In our tests it moved some heavy elements' by next to nothing, and Bi's in Bi₂Se₃ by over half.", "The gradient at Pd is what is left of large parts that cancel. In our repeats of gradients over 0.3 × 10²¹ V/m² that passed our other checks, our DFT code's and VASP's sizes differed by over a quarter at 3 of 36 sites of Pd and 12 of 55 of Pt."], "caution": "Some of these results are doubtful; see the notes after them.", "values": {"sites": {"Ba": {"Vzz_1e21_V_per_m2": -1.79, "asymmetry": 0.4, "isotope": "137Ba", "quadrupole_coupling_size_MHz": 10.2, "highest_NQR_line_MHz": 5.23}, "Pd": {"Vzz_1e21_V_per_m2": 1.03, "asymmetry": 0.0, "isotope": "105Pd", "quadrupole_coupling_size_MHz": 16.5, "highest_NQR_line_MHz": 4.94}, "Cu1": {"Vzz_1e21_V_per_m2": 0.33, "asymmetry": 0.0, "Vzz_axis": "along c", "isotope": "63Cu", "quadrupole_coupling_size_MHz": 1.77, "highest_NQR_line_MHz": 0.886}, "Cu2": {"Vzz_1e21_V_per_m2": -1.0, "asymmetry": 0.35, "Vzz_axis": "along c (towards a neighbouring Sb)", "isotope": "63Cu", "quadrupole_coupling_size_MHz": 5.33, "highest_NQR_line_MHz": 2.72}, "Sb1": {"Vzz_1e21_V_per_m2": -30.4, "asymmetry": 0.0, "isotope": "121Sb", "quadrupole_coupling_size_MHz": 399, "highest_NQR_line_MHz": 120}, "Sb2": {"Vzz_1e21_V_per_m2": -28.7, "asymmetry": 0.0, "isotope": "121Sb", "quadrupole_coupling_size_MHz": 377, "highest_NQR_line_MHz": 113}, "Sb3": {"Vzz_1e21_V_per_m2": 2.99, "asymmetry": 0.9, "isotope": "121Sb", "quadrupole_coupling_size_MHz": 39.2, "highest_NQR_line_MHz": 10.5}}}, "structure": {"cell": {"a": 4.734, "c": 10.652}, "sites": [["Ba", "2g", 0, 0.5, 0.2421], ["Pd", "1a", 0, 0, 0], ["Cu", "1b", 0.5, 0.5, 0], ["Cu", "2g", 0, 0.5, 0.6246], ["Sb", "1c", 0.5, 0.5, 0.5], ["Sb", "1d", 0, 0, 0.5], ["Sb", "2g", 0, 0.5, 0.8746]], "relaxed_in": "r²SCAN", "starting_structure": "a calculated one from the Alexandria database"}, "ground_state": {"method": "r²SCAN", "program": "our DFT code", "energy_above_hull_meV_per_atom": 29, "magnetic_order": "none"}, "notes_on_the_results": {"notes": ["By Löwdin's projections, Cu1's d orbitals hold 9.77 electrons, and dxy + dx²−y² − (dxz + dyz)/2 − dz² is +0.01, with z along the axis of Vzz; Cu2's d orbitals hold 9.75 electrons, and dxy + dx²−y² − (dxz + dyz)/2 − dz² is −0.01, with z along the axis of Vzz. These counts move charge from anions to cations, so they compare only between sites with like neighbours, and to about 0.03 electron. A positive imbalance makes Vzz more positive, but uneven p orbitals, which aren't counted, often outweigh it.", "At Ba, Pd, Sb1, Sb2 and Sb3, a coarser mesh of k-points may change the gradient by up to a quarter, or by 0.04 × 10²¹ V/m² where it is small.", "Where the asymmetry is near 1, Vzz's sign and axis say little."]}, "run_times": {"this_property": ["Our DFT code, r²SCAN single point with electric field gradients (10 atoms, 1,620 k-points): 43 s on 16 vCPUs (AMD EPYC).", "Our DFT code, r²SCAN single point with electric field gradients (10 atoms, 768 k-points): 76 s on 4 vCPUs (AMD EPYC).", "Our DFT code, r²SCAN single point (10 atoms, 384 k-points): 57 s on 4 vCPUs (AMD EPYC).", "Together these used 20 vCPU-minutes."]}}